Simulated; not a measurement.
{"formula": "YB4", "space_group": "P4/mbm", "property": "relaxed structure and ground state", "method": {"name": "BEEF-vdW", "program": "VASP 6.6.1", "in_general": "The crystal is relaxed with density functional theory in VASP, a plane-wave PAW code, using BEEF-vdW, a nonlocal van der Waals functional that was trained on molecules, solids and surfaces, with spin. DFT starts from a learned potential's guess (PET-MAD or PET-OMat) where that lies near the starting structure, and from the starting structure too where the guess goes far. A few collinear magnetic orders are tried wherever a moment survives, and the relaxation keeps the starting symmetry unless such an order lowers it. All this is at 0 K, for perfectly ordered crystals, without zero-point energy, spin–orbit coupling or a Hubbard U. VASP gives the energies, forces and stresses, and our own optimiser moves the atoms and the cell, with the stress corrected for the finite cutoff."}, "structure": {"cell": {"a": 7.102, "c": 4.019}, "sites": [["Y", "4g", 0.1834, 0.6834, 0], ["B", "4e", 0, 0, 0.2026], ["B", "4h", 0.413, 0.913, 0.5], ["B", "8j", 0.0383, 0.1764, 0.5]], "relaxed_in": "BEEF-vdW", "starting_structure": "a calculated one from the Materials Project", "before_relaxation": {"space_group": "P4/mbm", "cell": {"a": 7.104, "c": 4.019}, "sites": [["Y", "4g", 0.1823, 0.6823, 0], ["B", "4e", 0, 0, 0.203], ["B", "4h", 0.4128, 0.9128, 0.5], ["B", "8j", 0.0383, 0.1758, 0.5]]}}, "values": {"volume_Å3_per_atom": 10.14, "density_g_per_cm3": 4.33, "formation_energy_eV_per_atom": -0.598, "band_gap_eV": 0.0, "magnetic_order": "none"}, "notes_on_the_results": {"notes": ["Relaxed YB₄: space group P4/mbm, 20 atoms in the primitive cell, 10.14 Å³ per atom, 4.33 g/cm³", "Neighbours: Y has 18 B at 2.72 to 3.06 Å and 5 Y (4 at 3.67 and 1 at 3.68 Å). B1 has 5 B (1 at 1.63 and 4 at 1.75 Å) and 4 Y at 2.72 Å. B2 has 3 B (2 at 1.72 and 1 at 1.75 Å) and 6 Y (4 at 2.86 and 2 at 3.06 Å). B3 has 5 B (1 at 1.72, 2 at 1.75 and 2 at 1.81 Å) and 4 Y (2 at 2.74 and 2 at 2.82 Å).", "Formation energy: −0.598 eV per atom, from hcp Y (space group P6_3/mmc) and α-rhombohedral B (space group R-3m).", "Magnetism: no moments survive from a start with parallel spins.", "Band gap (BEEF-vdW): none, so it is a metal. Its electrons could fill whole bands, but these overlap the next by at least 0.75 eV. The density of states at the Fermi level, averaged over about 0.1 eV, is 0.11 per eV per atom."]}, "run_times": {"this_calculation": ["VASP, BEEF-vdW single point, 2 runs (20 atoms): 40 s (24 k-points, spin-polarised, light settings) and 70 s (216 k-points) on 32 vCPUs (Intel Xeon).", "The learned potential PET-OMat, finite-difference Hessian to precondition DFT's relaxation (20 atoms): 9 s on 4 vCPUs (Intel Xeon).", "VASP, BEEF-vdW relaxation (20 atoms, 80 k-points, 6 steps): 4.8 min on 32 vCPUs (AMD EPYC).", "VASP, BEEF-vdW single point with band energies (20 atoms, 216 k-points, bands at 69 k-points): 2.2 min on 32 vCPUs (AMD EPYC).", "Together these used 4.7 vCPU-hours."]}}